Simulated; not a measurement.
{"series": "Selective deposition: SiH₃(nBu) [butylsilane] on each surface", "what_changes": "the surface", "about": "These values are gathered from the members' own records, and the series may have further members that aren't given here. A pair of members is compared in the methods that have both. The methods disagree on it if two put it in opposite orders, each by more than any stated margin, and it's otherwise too close to tell if one is within that margin. Signs are counted likewise. A percentage is null where the mean size is within the margin. Agreement between methods doesn't show that they're right.", "quantities": [{"quantity": "the whole molecule's adsorption energy, in eV", "methods_and_checks": ["Plane-wave PAW DFT on slabs in the DFT code. Learned potentials proposed the structures, r²SCAN+rVV10 converged them, and any other method is a single point on those. Energies have no zero-point terms. The fastest of the searched reactions is taken for each member, by transition-state theory at 250 °C and 10 Pa, so its sort can change along the series. No rate can exceed the gas's collisions with a site. A star marks what is bound to the surface, and an amorphous face is one small patch, whose sites may not be typical. A product can fall back until its by-product leaves, or until a further step uses it up, which is assumed to take a second. An H atom that splits off an arriving molecule on a metal is assumed not to return. This method's transition states missed our check against measurements: r²SCAN+rVV10 put 18 of 19, mostly of small molecules on silicon and metals, lower against the gas than experiments do, and was off by 0.38 eV on average (76% of their mean size, or 3.7 decades in a rate at 250 °C), and rev-vdW-DF2 by 0.30 eV (59%). A second check judged r²SCAN+rVV10's mean errors by pass marks that we fixed beforehand. Its measurements are mostly of small molecules, and its desorptions mostly of weakly bound ones, near 200 K. The 55 free-energy barriers to desorption from metals were 22% off, mostly too high, which passes, but is no better than guessing one value for all (rev-vdW-DF2 was 30% off, mostly too low, and misses). Without Au and Ag r²SCAN+rVV10's error is 32%, which would miss. The 31 on bare oxides and graphite were 18% off, which passes (rev-vdW-DF2 was 29% off, and misses). The 20 prefactors of desorption were 1.5 decades off, mostly too high, which only just passes, but is no better than guessing one value for all. The 16 free-energy barriers to a first reaction on metals were 26% off, mostly too low, which misses (rev-vdW-DF2 was 26% off, mostly too low, and misses). The 14 free-energy barriers to a layer's decomposition on metals were 51% off, mostly too high, which misses, and is no better than guessing one value for all (rev-vdW-DF2 was 50% off, and misses). The worst was four times too high, in a perfect layer that left its fragments no free site, and 3 more layers gave no value. The 10 chances that a precursor reacts at a collision were 4.2 decades off, too high in 8, which misses, and is no better than guessing one value for all (rev-vdW-DF2 was 4.0 decades off, too high in 8, and misses). About half of those references are our estimates from the dose that saturates a face, whereas the calculation is for its best site. The 12 chances that H₂ or CH₄ reacts at a collision with a metal were 1.6 decades off, too high in 12, which passes (rev-vdW-DF2 was 1.0 decades off, too high in 10, and passes). The 43 full layers' densities were 27% off, which misses. On metals the outcome was right for 42 of 43 molecules that react on heating, and 18 of 27 that leave whole, which misses. Another 5 of its slowest cases hadn't ended. No rate was checked for a precursor of Mo, Ru or Hf, on a native oxide, or for any precursor on a layer. These are calculated steps on ideal slabs, and no forecast of whether or where a film grows, even where the methods agree. A rule that we built on such steps called 22 of 50 published cases of selective deposition rightly (44%), where always saying “no selectivity” gets 25."], "members": [{"member": "amorphous Al₂O₃ with 7.2 OH per nm²", "note": "One of the face's protons moved to, or well towards, another atom under the bound molecule. The binding includes that, and no barrier to it was searched for.", "r²SCAN+rVV10": -0.78, "rev-vdW-DF2": -0.66, "optB88-vdW": -0.92, "HSE06-D3(BJ)": -0.9, "ωB97M-V": -0.88}, {"member": "amorphous HfO₂ with 6.7 OH per nm²", "r²SCAN+rVV10": -0.85, "rev-vdW-DF2": -0.7, "optB88-vdW": -0.96, "HSE06-D3(BJ)": -1.05, "ωB97M-V": -0.94}, {"member": "amorphous SiO₂ with 4.1 OH per nm²", "r²SCAN+rVV10": -0.71, "rev-vdW-DF2": -0.67, "optB88-vdW": -0.94, "HSE06-D3(BJ)": -0.83, "ωB97M-V": -0.77}, {"member": "amorphous Si₃N₄ with 4.3 NH₂ and 4.3 NH per nm²", "r²SCAN+rVV10": -0.66, "rev-vdW-DF2": -0.6, "optB88-vdW": -0.81, "HSE06-D3(BJ)": -0.81, "ωB97M-V": -0.77}, {"member": "bare Cu(111)", "r²SCAN+rVV10": -0.98, "rev-vdW-DF2": -0.52, "optB88-vdW": -0.47}, {"member": "bare Ru(0001)", "note": "No bound state of the whole molecule was found."}, {"member": "bare TiN(100)", "r²SCAN+rVV10": -1.26, "rev-vdW-DF2": -0.92, "optB88-vdW": -1.0}, {"member": "bare W(110)", "r²SCAN+rVV10": -3.58, "rev-vdW-DF2": -3.04, "optB88-vdW": -2.85}, {"member": "methylated amorphous SiO₂ (a model of SiOCH), with 2.8 Si–CH₃ and 1.4 OH per nm²", "r²SCAN+rVV10": -0.6, "rev-vdW-DF2": -0.56, "optB88-vdW": -0.83, "HSE06-D3(BJ)": -0.73, "ωB97M-V": -0.68}], "agreement": {"margin": 0.03, "all methods": {"on_each_member's_sign": {"agree": 8, "disagree": 0}, "on_each_pair's_order": {"agree": 19, "disagree": 5, "too_close_to_tell": 4}}, "rev-vdW-DF2 against r²SCAN+rVV10": {"on_each_member's_sign": {"agree": 8, "disagree": 0}, "on_each_pair's_order": {"agree": 21, "disagree": 5, "too_close_to_tell": 2}, "mean_difference": 0.219, "mean_absolute_difference_as_percent_of_the_mean_size": 18.6, "mean_absolute_difference_in_changes_between_members_as_percent_of_their_mean_size": 26.2}, "optB88-vdW against r²SCAN+rVV10": {"on_each_member's_sign": {"agree": 8, "disagree": 0}, "on_each_pair's_order": {"agree": 20, "disagree": 5, "too_close_to_tell": 3}, "mean_difference": 0.08, "mean_absolute_difference_as_percent_of_the_mean_size": 25.1, "mean_absolute_difference_in_changes_between_members_as_percent_of_their_mean_size": 47.2}, "HSE06-D3(BJ) against r²SCAN+rVV10": {"on_each_member's_sign": {"agree": 5, "disagree": 0}, "on_each_pair's_order": {"agree": 9, "disagree": 0, "too_close_to_tell": 1}, "mean_difference": -0.144, "mean_absolute_difference_as_percent_of_the_mean_size": 20.0, "mean_absolute_difference_in_changes_between_members_as_percent_of_their_mean_size": 30.6}, "ωB97M-V against r²SCAN+rVV10": {"on_each_member's_sign": {"agree": 5, "disagree": 0}, "on_each_pair's_order": {"agree": 9, "disagree": 0, "too_close_to_tell": 1}, "mean_difference": -0.088, "mean_absolute_difference_as_percent_of_the_mean_size": 12.2, "mean_absolute_difference_in_changes_between_members_as_percent_of_their_mean_size": 19.4}}}, {"quantity": "the energy of the fastest reaction's top, from the reactants, in eV", "methods_and_checks": ["Plane-wave PAW DFT on slabs in the DFT code. Learned potentials proposed the structures, r²SCAN+rVV10 converged them, and any other method is a single point on those. Energies have no zero-point terms. The fastest of the searched reactions is taken for each member, by transition-state theory at 250 °C and 10 Pa, so its sort can change along the series. No rate can exceed the gas's collisions with a site. A star marks what is bound to the surface, and an amorphous face is one small patch, whose sites may not be typical. A product can fall back until its by-product leaves, or until a further step uses it up, which is assumed to take a second. An H atom that splits off an arriving molecule on a metal is assumed not to return. This method's transition states missed our check against measurements: r²SCAN+rVV10 put 18 of 19, mostly of small molecules on silicon and metals, lower against the gas than experiments do, and was off by 0.38 eV on average (76% of their mean size, or 3.7 decades in a rate at 250 °C), and rev-vdW-DF2 by 0.30 eV (59%). A second check judged r²SCAN+rVV10's mean errors by pass marks that we fixed beforehand. Its measurements are mostly of small molecules, and its desorptions mostly of weakly bound ones, near 200 K. The 55 free-energy barriers to desorption from metals were 22% off, mostly too high, which passes, but is no better than guessing one value for all (rev-vdW-DF2 was 30% off, mostly too low, and misses). Without Au and Ag r²SCAN+rVV10's error is 32%, which would miss. The 31 on bare oxides and graphite were 18% off, which passes (rev-vdW-DF2 was 29% off, and misses). The 20 prefactors of desorption were 1.5 decades off, mostly too high, which only just passes, but is no better than guessing one value for all. The 16 free-energy barriers to a first reaction on metals were 26% off, mostly too low, which misses (rev-vdW-DF2 was 26% off, mostly too low, and misses). The 14 free-energy barriers to a layer's decomposition on metals were 51% off, mostly too high, which misses, and is no better than guessing one value for all (rev-vdW-DF2 was 50% off, and misses). The worst was four times too high, in a perfect layer that left its fragments no free site, and 3 more layers gave no value. The 10 chances that a precursor reacts at a collision were 4.2 decades off, too high in 8, which misses, and is no better than guessing one value for all (rev-vdW-DF2 was 4.0 decades off, too high in 8, and misses). About half of those references are our estimates from the dose that saturates a face, whereas the calculation is for its best site. The 12 chances that H₂ or CH₄ reacts at a collision with a metal were 1.6 decades off, too high in 12, which passes (rev-vdW-DF2 was 1.0 decades off, too high in 10, and passes). The 43 full layers' densities were 27% off, which misses. On metals the outcome was right for 42 of 43 molecules that react on heating, and 18 of 27 that leave whole, which misses. Another 5 of its slowest cases hadn't ended. No rate was checked for a precursor of Mo, Ru or Hf, on a native oxide, or for any precursor on a layer. These are calculated steps on ideal slabs, and no forecast of whether or where a film grows, even where the methods agree. A rule that we built on such steps called 22 of 50 published cases of selective deposition rightly (44%), where always saying “no selectivity” gets 25."], "members": [{"member": "amorphous Al₂O₃ with 7.2 OH per nm²", "note": "O–H* + SiH₃(nBu) → O–SiH₂(nBu)* + H₂. One of the face's protons moved to, or well towards, another atom under the bound molecule. The binding includes that, and no barrier to it was searched for.", "r²SCAN+rVV10": 0.02, "rev-vdW-DF2": 0.22, "optB88-vdW": 0.1, "HSE06-D3(BJ)": -0.01, "ωB97M-V": 0.22}, {"member": "amorphous HfO₂ with 6.7 OH per nm²", "note": "O–H* + SiH₃(nBu) → O–SiH₂(nBu)* + H₂. Another proposed path, which might be lower, came to nothing in DFT. Another reaction is quicker, but mostly turns back (SiH₃(nBu) → SiH₂(nBu)* + H*, with one of the face's OH pulled off it and onto the Si in the product's settled form, so that the unit has no bond to the face).", "rev-vdW-DF2": 0.53, "optB88-vdW": 0.43, "HSE06-D3(BJ)": 0.19, "ωB97M-V": 0.57}, {"member": "amorphous SiO₂ with 4.1 OH per nm²", "note": "O–H* + SiH₃(nBu) → O–SiH₂(nBu)* + H₂.", "r²SCAN+rVV10": 0.77, "rev-vdW-DF2": 0.82, "optB88-vdW": 0.59, "HSE06-D3(BJ)": 0.78, "ωB97M-V": 0.98}, {"member": "amorphous Si₃N₄ with 4.3 NH₂ and 4.3 NH per nm²", "note": "N–H* + SiH₃(nBu) → N–SiH₂(nBu)* + H₂.", "r²SCAN+rVV10": 0.88, "rev-vdW-DF2": 0.93, "optB88-vdW": 0.8, "HSE06-D3(BJ)": 0.74, "ωB97M-V": 0.95}, {"member": "bare Cu(111)", "note": "SiH₃(nBu) → SiH₂(nBu)* + H*. A path with no barrier was found."}, {"member": "bare Ru(0001)", "note": "SiH₃(nBu) → SiH₂(nBu)* + H*. A path with no barrier was found."}, {"member": "bare TiN(100)", "note": "SiH₃(nBu) → SiH₂(nBu)* + H*.", "r²SCAN+rVV10": -0.18, "rev-vdW-DF2": 0.1, "optB88-vdW": -0.07}, {"member": "bare W(110)", "note": "SiH₃(nBu) → SiH₂(nBu)* + H*. A path with no barrier was found."}, {"member": "methylated amorphous SiO₂ (a model of SiOCH), with 2.8 Si–CH₃ and 1.4 OH per nm²", "note": "O–H* + SiH₃(nBu) → O–SiH₂(nBu)* + H₂.", "r²SCAN+rVV10": 0.98, "rev-vdW-DF2": 1.02, "optB88-vdW": 0.81, "HSE06-D3(BJ)": 0.92, "ωB97M-V": 1.04}]}, {"quantity": "the fastest reaction's barrier from the bound molecule, in eV", "methods_and_checks": ["Plane-wave PAW DFT on slabs in the DFT code. Learned potentials proposed the structures, r²SCAN+rVV10 converged them, and any other method is a single point on those. Energies have no zero-point terms. The fastest of the searched reactions is taken for each member, by transition-state theory at 250 °C and 10 Pa, so its sort can change along the series. No rate can exceed the gas's collisions with a site. A star marks what is bound to the surface, and an amorphous face is one small patch, whose sites may not be typical. A product can fall back until its by-product leaves, or until a further step uses it up, which is assumed to take a second. An H atom that splits off an arriving molecule on a metal is assumed not to return. This method's transition states missed our check against measurements: r²SCAN+rVV10 put 18 of 19, mostly of small molecules on silicon and metals, lower against the gas than experiments do, and was off by 0.38 eV on average (76% of their mean size, or 3.7 decades in a rate at 250 °C), and rev-vdW-DF2 by 0.30 eV (59%). A second check judged r²SCAN+rVV10's mean errors by pass marks that we fixed beforehand. Its measurements are mostly of small molecules, and its desorptions mostly of weakly bound ones, near 200 K. The 55 free-energy barriers to desorption from metals were 22% off, mostly too high, which passes, but is no better than guessing one value for all (rev-vdW-DF2 was 30% off, mostly too low, and misses). Without Au and Ag r²SCAN+rVV10's error is 32%, which would miss. The 31 on bare oxides and graphite were 18% off, which passes (rev-vdW-DF2 was 29% off, and misses). The 20 prefactors of desorption were 1.5 decades off, mostly too high, which only just passes, but is no better than guessing one value for all. The 16 free-energy barriers to a first reaction on metals were 26% off, mostly too low, which misses (rev-vdW-DF2 was 26% off, mostly too low, and misses). The 14 free-energy barriers to a layer's decomposition on metals were 51% off, mostly too high, which misses, and is no better than guessing one value for all (rev-vdW-DF2 was 50% off, and misses). The worst was four times too high, in a perfect layer that left its fragments no free site, and 3 more layers gave no value. The 10 chances that a precursor reacts at a collision were 4.2 decades off, too high in 8, which misses, and is no better than guessing one value for all (rev-vdW-DF2 was 4.0 decades off, too high in 8, and misses). About half of those references are our estimates from the dose that saturates a face, whereas the calculation is for its best site. The 12 chances that H₂ or CH₄ reacts at a collision with a metal were 1.6 decades off, too high in 12, which passes (rev-vdW-DF2 was 1.0 decades off, too high in 10, and passes). The 43 full layers' densities were 27% off, which misses. On metals the outcome was right for 42 of 43 molecules that react on heating, and 18 of 27 that leave whole, which misses. Another 5 of its slowest cases hadn't ended. No rate was checked for a precursor of Mo, Ru or Hf, on a native oxide, or for any precursor on a layer. These are calculated steps on ideal slabs, and no forecast of whether or where a film grows, even where the methods agree. A rule that we built on such steps called 22 of 50 published cases of selective deposition rightly (44%), where always saying “no selectivity” gets 25."], "members": [{"member": "amorphous Al₂O₃ with 7.2 OH per nm²", "note": "O–H* + SiH₃(nBu) → O–SiH₂(nBu)* + H₂. One of the face's protons moved to, or well towards, another atom under the bound molecule. The binding includes that, and no barrier to it was searched for.", "r²SCAN+rVV10": 0.8, "rev-vdW-DF2": 0.88, "optB88-vdW": 1.02, "HSE06-D3(BJ)": 0.89, "ωB97M-V": 1.11}, {"member": "amorphous HfO₂ with 6.7 OH per nm²", "note": "O–H* + SiH₃(nBu) → O–SiH₂(nBu)* + H₂. Another proposed path, which might be lower, came to nothing in DFT. Another reaction is quicker, but mostly turns back (SiH₃(nBu) → SiH₂(nBu)* + H*, with one of the face's OH pulled off it and onto the Si in the product's settled form, so that the unit has no bond to the face).", "rev-vdW-DF2": 1.23, "optB88-vdW": 1.4, "HSE06-D3(BJ)": 1.24, "ωB97M-V": 1.51}, {"member": "amorphous SiO₂ with 4.1 OH per nm²", "note": "O–H* + SiH₃(nBu) → O–SiH₂(nBu)* + H₂.", "r²SCAN+rVV10": 1.48, "rev-vdW-DF2": 1.49, "optB88-vdW": 1.53, "HSE06-D3(BJ)": 1.62, "ωB97M-V": 1.74}, {"member": "amorphous Si₃N₄ with 4.3 NH₂ and 4.3 NH per nm²", "note": "N–H* + SiH₃(nBu) → N–SiH₂(nBu)* + H₂.", "r²SCAN+rVV10": 1.54, "rev-vdW-DF2": 1.52, "optB88-vdW": 1.6, "HSE06-D3(BJ)": 1.55, "ωB97M-V": 1.72}, {"member": "bare TiN(100)", "note": "SiH₃(nBu) → SiH₂(nBu)* + H*.", "r²SCAN+rVV10": 1.08, "rev-vdW-DF2": 1.02, "optB88-vdW": 0.93}, {"member": "methylated amorphous SiO₂ (a model of SiOCH), with 2.8 Si–CH₃ and 1.4 OH per nm²", "note": "O–H* + SiH₃(nBu) → O–SiH₂(nBu)* + H₂.", "r²SCAN+rVV10": 1.58, "rev-vdW-DF2": 1.58, "optB88-vdW": 1.64, "HSE06-D3(BJ)": 1.65, "ωB97M-V": 1.73}]}, {"quantity": "the fastest reaction's effective free-energy barrier G at 250 °C and 10 Pa, in eV, such that its rate for a site is (kT/h) exp(−G/kT)", "methods_and_checks": ["Plane-wave PAW DFT on slabs in the DFT code. Learned potentials proposed the structures, r²SCAN+rVV10 converged them, and any other method is a single point on those. Energies have no zero-point terms. The fastest of the searched reactions is taken for each member, by transition-state theory at 250 °C and 10 Pa, so its sort can change along the series. No rate can exceed the gas's collisions with a site. A star marks what is bound to the surface, and an amorphous face is one small patch, whose sites may not be typical. A product can fall back until its by-product leaves, or until a further step uses it up, which is assumed to take a second. An H atom that splits off an arriving molecule on a metal is assumed not to return. This method's transition states missed our check against measurements: r²SCAN+rVV10 put 18 of 19, mostly of small molecules on silicon and metals, lower against the gas than experiments do, and was off by 0.38 eV on average (76% of their mean size, or 3.7 decades in a rate at 250 °C), and rev-vdW-DF2 by 0.30 eV (59%). A second check judged r²SCAN+rVV10's mean errors by pass marks that we fixed beforehand. Its measurements are mostly of small molecules, and its desorptions mostly of weakly bound ones, near 200 K. The 55 free-energy barriers to desorption from metals were 22% off, mostly too high, which passes, but is no better than guessing one value for all (rev-vdW-DF2 was 30% off, mostly too low, and misses). Without Au and Ag r²SCAN+rVV10's error is 32%, which would miss. The 31 on bare oxides and graphite were 18% off, which passes (rev-vdW-DF2 was 29% off, and misses). The 20 prefactors of desorption were 1.5 decades off, mostly too high, which only just passes, but is no better than guessing one value for all. The 16 free-energy barriers to a first reaction on metals were 26% off, mostly too low, which misses (rev-vdW-DF2 was 26% off, mostly too low, and misses). The 14 free-energy barriers to a layer's decomposition on metals were 51% off, mostly too high, which misses, and is no better than guessing one value for all (rev-vdW-DF2 was 50% off, and misses). The worst was four times too high, in a perfect layer that left its fragments no free site, and 3 more layers gave no value. The 10 chances that a precursor reacts at a collision were 4.2 decades off, too high in 8, which misses, and is no better than guessing one value for all (rev-vdW-DF2 was 4.0 decades off, too high in 8, and misses). About half of those references are our estimates from the dose that saturates a face, whereas the calculation is for its best site. The 12 chances that H₂ or CH₄ reacts at a collision with a metal were 1.6 decades off, too high in 12, which passes (rev-vdW-DF2 was 1.0 decades off, too high in 10, and passes). The 43 full layers' densities were 27% off, which misses. On metals the outcome was right for 42 of 43 molecules that react on heating, and 18 of 27 that leave whole, which misses. Another 5 of its slowest cases hadn't ended. No rate was checked for a precursor of Mo, Ru or Hf, on a native oxide, or for any precursor on a layer. These are calculated steps on ideal slabs, and no forecast of whether or where a film grows, even where the methods agree. A rule that we built on such steps called 22 of 50 published cases of selective deposition rightly (44%), where always saying “no selectivity” gets 25."], "members": [{"member": "amorphous Al₂O₃ with 7.2 OH per nm²", "note": "O–H* + SiH₃(nBu) → O–SiH₂(nBu)* + H₂. In r²SCAN+rVV10 that rate is 10^-2.4 s⁻¹. One of the face's protons moved to, or well towards, another atom under the bound molecule. The binding includes that, and no barrier to it was searched for.", "r²SCAN+rVV10": 1.6, "rev-vdW-DF2": 1.81, "optB88-vdW": 1.69, "HSE06-D3(BJ)": 1.58, "ωB97M-V": 1.81}, {"member": "amorphous HfO₂ with 6.7 OH per nm²", "note": "O–H* + SiH₃(nBu) → O–SiH₂(nBu)* + H₂. Another proposed path, which might be lower, came to nothing in DFT. Another reaction is quicker, but mostly turns back (SiH₃(nBu) → SiH₂(nBu)* + H*, with one of the face's OH pulled off it and onto the Si in the product's settled form, so that the unit has no bond to the face). In r²SCAN+rVV10 that rate is 10^-4.6 s⁻¹.", "r²SCAN+rVV10": 1.83, "rev-vdW-DF2": 2.07, "optB88-vdW": 1.98, "HSE06-D3(BJ)": 1.73, "ωB97M-V": 2.11}, {"member": "amorphous SiO₂ with 4.1 OH per nm²", "note": "O–H* + SiH₃(nBu) → O–SiH₂(nBu)* + H₂. In r²SCAN+rVV10 that rate is 10^-8.8 s⁻¹.", "r²SCAN+rVV10": 2.26, "rev-vdW-DF2": 2.3, "optB88-vdW": 2.08, "HSE06-D3(BJ)": 2.27, "ωB97M-V": 2.46}, {"member": "amorphous Si₃N₄ with 4.3 NH₂ and 4.3 NH per nm²", "note": "N–H* + SiH₃(nBu) → N–SiH₂(nBu)* + H₂. In r²SCAN+rVV10 that rate is 10^-9.5 s⁻¹.", "r²SCAN+rVV10": 2.34, "rev-vdW-DF2": 2.39, "optB88-vdW": 2.26, "HSE06-D3(BJ)": 2.2, "ωB97M-V": 2.41}, {"member": "bare Cu(111)", "note": "SiH₃(nBu) → SiH₂(nBu)* + H*. A path with no barrier was found. In r²SCAN+rVV10 that rate is 10^4.4 s⁻¹. By r²SCAN+rVV10 at 250 °C its H could return within a second, so its rate holds only if that H is carried off.", "r²SCAN+rVV10": 0.9, "rev-vdW-DF2": 0.9, "optB88-vdW": 0.9}, {"member": "bare Ru(0001)", "note": "SiH₃(nBu) → SiH₂(nBu)* + H*. A path with no barrier was found. In r²SCAN+rVV10 that rate is 10^4.4 s⁻¹.", "r²SCAN+rVV10": 0.9, "rev-vdW-DF2": 0.9, "optB88-vdW": 0.9}, {"member": "bare TiN(100)", "note": "SiH₃(nBu) → SiH₂(nBu)* + H*. In r²SCAN+rVV10 that rate is 10^1.2 s⁻¹. By r²SCAN+rVV10 at 250 °C its H could return within a second, so its rate holds only if that H is carried off.", "r²SCAN+rVV10": 1.23, "rev-vdW-DF2": 1.51, "optB88-vdW": 1.34}, {"member": "bare W(110)", "note": "SiH₃(nBu) → SiH₂(nBu)* + H*. A path with no barrier was found. In r²SCAN+rVV10 that rate is 10^4.4 s⁻¹. Even unreacted, the molecule stays bound for over a second.", "r²SCAN+rVV10": 0.9, "rev-vdW-DF2": 0.9, "optB88-vdW": 0.9}, {"member": "methylated amorphous SiO₂ (a model of SiOCH), with 2.8 Si–CH₃ and 1.4 OH per nm²", "note": "O–H* + SiH₃(nBu) → O–SiH₂(nBu)* + H₂. In r²SCAN+rVV10 that rate is 10^-10.7 s⁻¹.", "r²SCAN+rVV10": 2.47, "rev-vdW-DF2": 2.5, "optB88-vdW": 2.3, "HSE06-D3(BJ)": 2.41, "ωB97M-V": 2.53}], "agreement": {"margin": 0.05, "all methods": {"on_each_member's_sign": {"agree": 9, "disagree": 0}, "on_each_pair's_order": {"agree": 31, "disagree": 1, "too_close_to_tell": 4}}, "rev-vdW-DF2 against r²SCAN+rVV10": {"on_each_member's_sign": {"agree": 9, "disagree": 0}, "on_each_pair's_order": {"agree": 33, "disagree": 0, "too_close_to_tell": 3}, "mean_difference": 0.0944, "mean_absolute_difference_as_percent_of_the_mean_size": 5.9, "mean_absolute_difference_in_changes_between_members_as_percent_of_their_mean_size": 16.4}, "optB88-vdW against r²SCAN+rVV10": {"on_each_member's_sign": {"agree": 9, "disagree": 0}, "on_each_pair's_order": {"agree": 32, "disagree": 0, "too_close_to_tell": 4}, "mean_difference": -0.00889, "mean_absolute_difference_as_percent_of_the_mean_size": 5.4, "mean_absolute_difference_in_changes_between_members_as_percent_of_their_mean_size": 18.0}, "HSE06-D3(BJ) against r²SCAN+rVV10": {"on_each_member's_sign": {"agree": 5, "disagree": 0}, "on_each_pair's_order": {"agree": 9, "disagree": 1}, "mean_difference": -0.062, "mean_absolute_difference_as_percent_of_the_mean_size": 3.1, "mean_absolute_difference_in_changes_between_members_as_percent_of_their_mean_size": 16.9}, "ωB97M-V against r²SCAN+rVV10": {"on_each_member's_sign": {"agree": 5, "disagree": 0}, "on_each_pair's_order": {"agree": 9, "disagree": 0, "too_close_to_tell": 1}, "mean_difference": 0.164, "mean_absolute_difference_as_percent_of_the_mean_size": 7.8, "mean_absolute_difference_in_changes_between_members_as_percent_of_their_mean_size": 25.8}}}]}